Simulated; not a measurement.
{"formula": "Sc3CrO6", "space_group": "R-3", "property": "the electronic and static permittivities, Born charges and optical vibrations at Γ", "method": {"name": "the dielectric response, starting from the crystal as relaxed in r²SCAN0", "program": "our DFT code", "run_in": "r²SCAN, with HSE06's ε∞", "as_run": ["A magnet's response isn't set up here in r²SCAN0, so the crystal was relaxed again in r²SCAN. Its cell is then 1.2% larger, and its gap on the k-mesh is 3.04 eV."], "in_general": "Perturbation theory gives the electronic permittivity and, except in most magnets, the Born charges. Where it can't take the ground state's functional, another stands in. Harmonic vibrations give the ions' part. Against measurements, r²SCAN's electronic permittivity was typically 5% off (HSE06's 2%), at worst 31% high or 66% low, and the top frequency 3%. Across 120 crystals, r²SCAN's static permittivity was typically 4% off below 20, and 21% above. Our DFT code gives the electrons' response and force constants. A repeat uses VASP. Our own scripts take slopes where runs give only forces or Berry phases, impose symmetry and sum rules, find the modes, and apply Gonze and Lee's formulas.", "caveats": ["Our DFT code calculated the vibrations at Γ and the Born charges in r²SCAN, from the forces and the Berry phases with atoms moved, for the relaxed crystal, in its magnetic order and averaged over that order's domains. Perturbation theory here doesn't take that functional with spin, so the electronic permittivity is HSE06's, on the same structure. In our tests HSE06's electronic permittivity was 5% below the measured one in MnO, and 7 to 25% below PBEsol+U's in four oxides."]}, "notes": ["A magnet's response isn't set up here in r²SCAN0, so the crystal was relaxed again in r²SCAN. Its cell is then 1.2% larger, and its gap on the k-mesh is 3.04 eV.", "Our DFT code calculated the vibrations at Γ and the Born charges in r²SCAN, from the forces and the Berry phases with atoms moved, for the relaxed crystal, in its magnetic order and averaged over that order's domains. Perturbation theory here doesn't take that functional with spin, so the electronic permittivity is HSE06's, on the same structure. In our tests HSE06's electronic permittivity was 5% below the measured one in MnO, and 7 to 25% below PBEsol+U's in four oxides."], "values": {"electronic_permittivity": "4.12 (in HSE06, on the structure from r²SCAN)", "static_permittivity": 13.1, "refractive_index": "2.029 (in HSE06, on the structure from r²SCAN)", "birefringence": "0.017 (in HSE06, on the structure from r²SCAN)", "lowest_optical_vibration_at_Γ_in_cm⁻¹": "166 (in r²SCAN)", "highest_vibration_at_Γ_without_the_longitudinal_shift_in_cm⁻¹": "697 (in r²SCAN)", "highest_vibration_at_Γ_with_the_longitudinal_shift_in_cm⁻¹": 756}, "structure": {"cell": {"a": 8.731, "c": 10.185}, "sites": [["Sc", "18f", 0.0426, 0.2673, 0.205], ["Cr", "3a", 0, 0, 0], ["Cr", "3b", 0, 0, 0.5], ["O", "18f", 0.0251, 0.2084, 0.401], ["O", "18f", 0.0273, 0.1866, 0.8788]], "relaxed_in": "r²SCAN0", "starting_structure": "a calculated one from the Alexandria database"}, "notes_on_the_results": {"notes": ["Electronic permittivity ε∞, with the ions held: 4.14 in the plane of a and b and 4.07 along c, with a mean of 4.12. Well below the gap and above the vibrations, the mean gives a refractive index of 2.029, and the birefringence is 0.017, with the lower index for a field along c.", "Born charges in e, as means over directions: Sc +3.77, Cr1 +3.04 (principal values +2.68, +2.68 and +3.75), Cr2 +3.15 (principal values +2.35, +3.55 and +3.55), O1 −2.40 (principal values −3.09, −2.11 and −1.99), O2 −2.41 (principal values −3.06, −2.48 and −1.69).", "Static permittivity, with the ions free and the cell held: 13.4 in the plane of a and b and 12.4 along c, with a mean of 13.1. Of the 8.97 that the ions add to the mean, 1.73 comes from the vibration at 314 cm⁻¹ (kinetic energy 42% O, 32% Sc and 26% Cr), 1.47 from that at 403 cm⁻¹ (63% O, 21% Cr and 16% Sc) and 1.06 from that at 403 cm⁻¹ (73% O, 16% Cr and 11% Sc). The lowest vibration that adds 0.1 or more is at 244 cm⁻¹ (66% Sc, 17% O and 17% Cr), and adds 0.12. The polar vibrations' mean frequency, weighted by what each adds and taken over inverse squares, is 381 cm⁻¹.", "Optical vibrations at Γ, without the longitudinal shift, run from 166 to 697 cm⁻¹, and number 57. The lowest one's kinetic energy is 58% Sc, 28% O and 13% Cr, and the highest one's 98% O. With the field that a long polar wave brings, the highest frequency in any direction is 756 cm⁻¹, and that vibration's kinetic energy is 71% O and 21% Sc.", "For comparison, the crystal was relaxed again and calculated wholly in PBEsol, with a U of 2.8 eV on Cr. Its volume there is 1.0% smaller. That gives a mean electronic permittivity of 4.90 and a static one of 13.9, with the lowest vibration at 163 cm⁻¹."]}, "run_times": {"this_calculation": ["Our DFT code, r²SCAN single point, 2 runs (40 atoms, spin-polarised): 10 s (3×3×3 k-mesh) and 58 s (98 k-points) on 16 vCPUs.", "Our DFT code, r²SCAN relaxation (40 atoms, 3×3×3 k-mesh, spin-polarised, 6 steps): 36 s on 16 vCPUs (Intel Xeon).", "Our DFT code, r²SCAN single point with band energies, 2 runs (40 atoms, 98 k-points, spin-polarised): 69 s (bands at 41 k-points) and 1.9 min (bands at 44 k-points) on 16 vCPUs.", "Our DFT code, r²SCAN finite-difference Γ-point phonons with their ground state (40 atoms, 3×3×3 k-mesh, spin-polarised): 1.8 h on 16 vCPUs (AMD EPYC).", "Our DFT code, r²SCAN single point with Berry-phase polarisation, 41 runs (40 atoms, 3×3×3 k-mesh, spin-polarised): 67 s to 4.2 min each on 16 vCPUs, summing to 94 min.", "Our DFT code, HSE06 single point (40 atoms, 9 k-points, spin-polarised): 1.8 min on 16 vCPUs (Intel Xeon).", "Our DFT code, HSE06 DFPT permittivity and Born charges with their ground state (40 atoms, 9 k-points, spin-polarised): 7.8 min on 32 vCPUs (AMD EPYC).", "Our DFT code, PBEsol+U single point (40 atoms, 3×3×3 k-mesh, spin-polarised): 22 s on 4 vCPUs (Intel Xeon).", "Our DFT code, PBEsol+U single point (40 atoms, 98 k-points, spin-polarised): 21 s on 16 vCPUs (Intel Xeon).", "Our DFT code, PBEsol+U relaxation (40 atoms, 3×3×3 k-mesh, spin-polarised, 5 steps): 15 s on 16 vCPUs (AMD EPYC).", "Our DFT code, PBEsol+U single point with band energies, 2 runs (40 atoms, 98 k-points, spin-polarised): 49 s (bands at 44 k-points) and 55 s (bands at 42 k-points) on 16 vCPUs (AMD EPYC).", "Our DFT code, PBEsol+U DFPT Γ-point phonons, permittivity and Born charges with their ground state (40 atoms, 3×3×3 k-mesh, spin-polarised): 2.1 h on 16 vCPUs (Intel Xeon).", "Together these used 93 vCPU-hours."]}}